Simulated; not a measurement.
{"formula": "MnZn6Al", "space_group": "P4/mmm", "property": "magnetocrystalline anisotropy and orbital moments", "method": {"name": "r²SCAN with spin–orbit coupling, in the projected form, by second variation, summed by tetrahedra", "program": "dft", "known_error": "On 20 ferromagnetic metals in our tests, given their measured structures and orders, it had the measured easy direction for 16 and the anisotropy constant within a factor of two for 10, but another order can reverse its sign. r²SCAN has no unique form for spins that can tilt. On 60 random magnets with small cells, in the DFT code but with smearing, older PAW data and coarser k-meshes, the spin–orbit part in its multicollinear form, which we trust less, differed from the projected form's by a median of 21%, and had the other sign for 6. In the projected form, second variation came within 10% of self-consistent runs for 56 of the 58 of those that had both."}, "notes": ["The anisotropy is for 0 K, and includes the dipolar energy. We haven't tested the orbital moments against measurements.", "An element's sites are numbered as they come in the structure.", "The remaining notes are on the crystal's structure and ground state.", "r²SCAN can give a metal moments that are too large, or that the real one lacks, and can choose the wrong order."], "caution": "The crystal's structure or ground state is in some doubt; see the notes after the results.", "values": {"anisotropy_constant_MJ_per_m3": 0.054, "anisotropy_energy_meV_per_magnetic_atom": 0.039, "easy_axis": "c", "hard_axis": "b", "direction_is_clear_of_the_k_point_error": true, "orbital_moments_μB": {"spins along c": {"Mn": 0.01}, "spins along a": {"Mn": 0.009}}}, "structure": {"cell": {"a": 5.459, "c": 3.863}, "sites": [["Mn", "1a", 0, 0, 0], ["Zn", "2f", 0, 0.5, 0], ["Zn", "4k", 0.2462, 0.2462, 0.5], ["Al", "1c", 0.5, 0.5, 0]], "relaxed_in": "r²SCAN", "starting_structure": "a calculated one from the Alexandria database"}, "ground_state": {"method": "r²SCAN", "program": "dft", "energy_above_hull_meV_per_atom": 72, "magnetic_order": "antiferromagnetic"}, "notes_on_the_results": {"notes": ["In the calculated order, spins are opposed in all of the Mn–Mn pairs at 3.86 Å and in half at 5.46 Å. The real crystal's pattern can be another.", "Spin–orbit coupling is added to the collinear state by second variation. In r²SCAN the spin moments within atomic spheres are Mn ±3.70; Zn1 ±0.03 and 0.00 μB.", "The easiest direction is c. Spins along a cost 0.0387 meV per magnetic atom more, and along b, the hardest, 0.0411. The barrier between the first two is K = 0.054 MJ/m³, to within about 0.005 from the k-points and how they are summed. The order has less symmetry than the crystal, and this is for the domain whose spins are reversed by the shortest step along b and kept by that along a.", "In meV per magnetic atom, the energy along a less that along c is made of +0.072 from spin–orbit coupling in second variation with smearing, +0.000 from removing the smearing and −0.034 from the dipolar fields between the atoms (without a sample's shape). Half the change in each element's spin–orbit energy is Mn +0.046, Zn +0.026, Al +0.000. That splits what two elements cause together equally between them, and would add up to the first part if second order were exact.", "Orbital moments are means over a site's atoms, projected on orthogonalised (Löwdin) atomic orbitals, in second variation, and positive where parallel to the atom's spin.", "The dipolar part is summed over the spin density of the run without spin–orbit coupling. It leaves out each atom's field on itself, taking an atom to be all the points that lie nearest to it. With touching spheres as the atoms, it would be −0.033 meV per magnetic atom, in place of −0.034.", "In its projected form, r²SCAN sees the spin density only along the direction that is being tested, so a tilt of the spins away from that direction has no exchange field.", "The finest k-mesh has 1,728 points. The directions' energies are summed on it by tetrahedra, which have no smearing but converge more slowly with the k-mesh. The density, the spin and orbital moments and the elements' shares have a Gaussian smearing of 0.1 eV. The PAW data and the cutoff, of 528 eV, are the defaults of the DFT code.", "The remaining notes are on the crystal's structure and ground state.", "In its magnetic order, a distortion strains the crystal by up to 1.3%, which is averaged out in the structure that is given."]}, "run_times": {"this_property": ["r²SCAN single point (16 atoms, 216 k-points, spin-polarised): 12 s on 8 vCPUs (Intel Xeon).", "NumPy and SciPy, dipolar sum over the spin density: 4 s on 8 vCPUs (Intel Xeon).", "r²SCAN single point with force-theorem magnetic anisotropy, continued from the converged state (16 atoms, 216 k-points, 1,728-point k-mesh for the non-self-consistent bands, spin-polarised): 3.2 min on 8 vCPUs (Intel Xeon).", "Together these used 28 vCPU-minutes."]}}